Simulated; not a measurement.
{"formula": "LaWO4Cl", "space_group": "Pnma", "property": "relaxed structure and formation energy", "method": {"name": "r²SCAN", "program": "dft", "known_error": "On oxides and halides in our tests, it missed measured formation enthalpies by 0.07 eV per atom and volumes by 1% on average. Its competing phases and elements may have used any of our builds. Put on one zero, their energies agreed within 0.13 meV per atom in nine of ten, but about one magnetic run in fifty ended in another state."}, "notes": ["The values with spin–orbit coupling rest on a further run, with no atom moved. All the others leave it out.", "The hull is built from a list of measured and predicted phases of these elements, in the same method. Most of those were relaxed by a learned potential and then loosely by DFT, which in a few left the potential's cell as it was.", "In our tests the cohesive energies of 22 transition metals missed by 0.4 eV per atom on average, and a compound carries its elements' errors in proportion.", "A label such as O1 counts that element's sites, in the structure's order.", "The formation energy is relative to double hcp La, bcc W, O₂ molecules and Cl₂ molecules.", "A real form can lie above another if it is made at high pressure or temperature. DFT can also misrank two forms, as r²SCAN puts rutile above anatase, and hcp Co above bcc.", "In a wide-gap oxide of Ti, V, Nb, Ta, Mo or W, the gap in r²SCAN is typically 0 to 15% below the measured edge of absorption, by our tests."], "caution": "Some of these results are doubtful; see the notes after them.", "structure": {"cell": {"a": 19.218, "b": 5.809, "c": 4.014}, "sites": [["La", "4c", 0.1025, 0.25, 0.2472], ["W", "4c", 0.3193, 0.25, 0.1816], ["O", "4c", 0.2285, 0.25, 0.257], ["O", "4c", 0.3233, 0.25, 0.7399], ["O", "8d", 0.1341, 0.0176, 0.7516], ["Cl", "4c", 0.4845, 0.25, 0.7523]], "relaxed_in": "r²SCAN", "before_relaxation": {"source": "a calculated one from the Materials Project", "space_group": "Pnma", "cell": {"a": 19.542, "b": 6.058, "c": 3.94}, "sites": [["La", "4c", 0.1029, 0.25, 0.2444], ["W", "4c", 0.3205, 0.25, 0.2089], ["O", "4c", 0.2286, 0.25, 0.2462], ["O", "4c", 0.3252, 0.25, 0.7346], ["O", "8d", 0.1338, 0.0196, 0.7452], ["Cl", "4c", 0.4878, 0.25, 0.7525]]}}, "values": {"formation_energy_eV_per_atom": -2.884, "energy_above_hull_meV_per_atom": 11, "cohesive_energy_eV_per_atom": 6.39, "band_gap_eV": 3.85, "gap_is_direct": true, "least_direct_gap_eV": 3.85, "density_g_per_cm3": 6.26, "volume_Å3_per_atom": 16.0, "magnetic_order": "none", "formation_energy_with_spin_orbit_eV_per_atom": -2.877, "band_gap_with_spin_orbit_eV": 3.81, "least_direct_gap_with_spin_orbit_eV": 3.81, "dimensions_of_bonding": 3, "is_polar": false, "nearest_neighbours_Å": {"W–O": 1.77, "La–O": 2.42, "La–Cl": 3.03}, "neighbours": {"La": "5 O (1 at 2.42, 2 at 2.48 and 2 at 2.51 Å) and 4 Cl (2 at 3.03 and 2 at 3.35 Å) [2 more O at 3.24 Å]", "W": "5 O (2 at 1.77, 2 at 1.82 and 1 at 2.24 Å) [WO₅ trigonal bipyramid]", "O1": "1 W at 1.77 Å and 1 La at 2.42 Å", "O2": "2 W at 1.77 and 2.24 Å (176° apart)", "O3": "1 W at 1.82 Å and 2 La at 2.48 and 2.51 Å", "Cl": "4 La (2 at 3.03 and 2 at 3.35 Å)"}, "shortest_distances_of_other_pairs_Å": {"La–W": 3.71}, "lowest_mixture_of_other_formulas": [{"formula": "La3WO6Cl3", "space_group": "P6_3/m", "share_of_atoms": 0.619, "formation_energy_eV_per_atom": -3.217, "structure_is_from": "the Materials Project"}, {"formula": "WO3", "space_group": "Pbcn", "share_of_atoms": 0.381, "formation_energy_eV_per_atom": -2.313, "structure_is_from": "the Materials Project"}], "energy_above_that_mixture_meV_per_atom": -12}, "notes_on_the_results": {"notes": ["A learned potential took the relaxation's first steps, and DFT finished it. Its relaxation looked for no distortion of lower symmetry, except any that an order of spins or orbitals brings. A separate calculation of its harmonic phonons, in the same method, gave an imaginary mode. That may mean that the crystal would distort at 0 K. These values are for the structure as given.", "Through its 5 O and 4 Cl, La shares faces with 2 La, edges with 4 La, and corners with 2 La and 5 W. Through its 5 O, W shares corners with 5 La and 2 W (W–O–W 176°).", "The crystal lies 11 meV per atom above another structure of this formula, one built by analogy with a form of LaMoO₄Cl, in space group P2_1/c. That structure has a formation energy of −2.895 eV per atom and 16.1 Å³ per atom, and is listed with 56 atoms in its primitive cell. On its own mesh of k-points, that structure's gap is 3.5 eV in r²SCAN.", "The relaxed crystal is itself among the listed phases, one from the Materials Project, and the Materials Project or the COD lists a sample in its space group.", "No moments survive from a start with parallel spins.", "The band gap is direct, at Γ."]}, "run_times": {"relaxation_and_ground_state": ["r²SCAN single point, 3 runs (28 atoms): from 15 s (18 k-points) to 44 s (80 k-points) on 4 vCPUs (Intel Xeon), summing to 82 s.", "r²SCAN relaxation (28 atoms, 20 k-points, 8 steps): 2.3 min on 4 vCPUs (AMD EPYC 7R43).", "r²SCAN single point with band energies (28 atoms, 20 k-points, bands at 43 k-points): 96 s on 4 vCPUs (Intel Xeon Platinum 8488C).", "r²SCAN single point with band energies (28 atoms, 20 k-points, bands at 17 k-points): 9 s on 16 vCPUs (AMD EPYC).", "r²SCAN+SOC single point with band energies (28 atoms, 18 k-points, bands at 12 k-points): 17 s on 16 vCPUs (AMD EPYC).", "Together these used 28 vCPU-minutes."]}}